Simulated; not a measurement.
{"formula": "Ca4YbO(BO3)3", "space_group": "Cm", "property": "orbital make-up of the electronic states", "method": {"name": "r²SCAN, with Löwdin's projections of the states", "program": "our DFT code", "known_error": "In our tests on 61 crystals, our DFT code and VASP agreed within 0.05 eV on a centre and 1 point on a share nine times in ten, but another choice of orbitals often changes a share by 10 to 60% of itself, and typically moves a centre by 0.1 eV, or by 0.3 for an early metal's d and 0.7 for a metal's p."}, "notes": ["Our DFT code projects the states on free atoms' orbitals, made orthogonal by Löwdin's method, and our own script averages over energy, so counts and shares are approximate.", "A shell's centre is the mean energy of the middle 80% of its filled states, over all its element's atoms, and its marks are the means around their 10% and 90% points. Its count includes its share of the bonds, so a formally empty shell has one too.", "What a shell has below the lowest energy that is counted, as in the 2s bands of N, O and F, is left out, so its count can be short.", "Energies are from the valence-band top, and states are counted down to −12 eV. A shell may have gaps between its marks, so its centre is a mean and needn't be a level. Weight in a distant band can pull a mark far out, and the centre too.", "The shares of the highest filled and the lowest empty state are means over any states that are degenerate with them. Those within 0.3 eV can differ, since a flatter band nearby can outweigh that state.", "The rest of the states lies in shells that aren't named, such as most elements' outer s, or in no orbital, as between the atoms. Most metals' empty p shells aren't projected on, so their neighbours' counts and shares take in part of that weight.", "The empty d shell of Ca is projected on for the shares, and not for the counts.", "The d shells of Ca and Yb are wide enough to take in part of the neighbours' states, so their weight in the filled states can be too high.", "These states are calculated without spin–orbit coupling, which would split Yb 4f.", "The remaining notes are on the crystal's structure and ground state.", "r²SCAN binds trivalent Yb too weakly, by about 0.6 eV for each Yb atom beyond its usual error, and divalent YbCl₂ by 0.4, in our tests against measurement. It also puts Yb's filled 4f levels too high, which narrows the gap of a compound of divalent Yb or closes it.", "Beside the open 4f shell of trivalent Ce, Eu or Yb, the gap in r²SCAN usually opens at the 4f levels, and was 4 to 8 times too narrow in our tests on five oxides.", "With spin–orbit coupling a gap in r²SCAN is usually too narrow, so it needn't be nearer the real one than the gap without.", "r²SCAN can choose the wrong magnetic order, or give one to a crystal that really has none."], "caution": "The crystal's structure or ground state is in some doubt; see the notes after the results.", "values": {"filled_shells": {"Yb 5d": {"electrons_per_atom": 1.2, "centre_eV": -2.82, "lower_mark_eV": -5.4, "upper_mark_eV": -1.1}, "Yb 4f": {"electrons_per_atom": 13.0, "centre_eV": -1.34, "lower_mark_eV": -2.4, "upper_mark_eV": -0.3}, "B 2p": {"electrons_per_atom": 1.1, "centre_eV": -4.51, "lower_mark_eV": -5.1, "upper_mark_eV": -3.6}, "O 2p": {"electrons_per_atom": 5.1, "centre_eV": -2.67, "lower_mark_eV": -5.4, "upper_mark_eV": -0.8}}, "shares_within_0.3_eV_of_the_valence_band_top_percent": {"Yb 4f": 82, "O 2p": 16, "Yb 5d": 1, "the rest": 1}, "shares_within_0.3_eV_of_the_conduction_band_bottom_percent": {"Yb 4f": 91, "O 2p": 7, "the rest": 1}, "shares_of_the_highest_filled_state_percent": {"Yb 4f": 68, "O 2p": 29, "Yb 5d": 1, "the rest": 1}, "shares_of_the_lowest_empty_state_percent": {"Yb 4f": 92, "O 2p": 6, "the rest": 1}, "other_spins_edge_below_the_valence_band_top_eV": 0.38, "other_spins_edge_above_the_conduction_band_bottom_eV": 3.88, "top_and_bottom_have_opposite_spins": false}, "structure": {"cell": {"a": 8.028, "b": 15.98, "c": 3.497, "beta": 101.17}, "sites": [["Ca", "4b", 0, 0.1117, 0], ["Ca", "4b", 0.1192, 0.3165, 0.3235], ["Yb", "2a", 0.3632, 0, 0.6778], ["B", "2a", 0.7288, 0, 0.3711], ["B", "4b", 0.3081, 0.1932, 0.7534], ["O", "2a", 0.1935, 0, 0.0979], ["O", "2a", 0.5534, 0, 0.275], ["O", "4b", 0.148, 0.1732, 0.5573], ["O", "4b", 0.3156, 0.4254, 0.4189], ["O", "4b", 0.332, 0.2677, 0.9527], ["O", "4b", 0.4432, 0.1396, 0.7468]], "relaxed_in": "r²SCAN", "starting_structure": "a calculated one from the Open Quantum Materials Database"}, "ground_state": {"method": "r²SCAN", "program": "our DFT code", "energy_above_hull_meV_per_atom": 9, "magnetic_order": "ferromagnetic", "kind_of_order_is_decided_in_this_method": false}, "notes_on_the_results": {"notes": ["The remaining notes are on the crystal's structure and ground state.", "The magnetic order is undecided, since the lowest states are too close to rank with confidence."]}, "run_times": {"this_property": ["Our DFT code, r²SCAN single point with density of states, 2 runs (18 atoms, 144 k-points, 1,024-point k-mesh for the density of states, spin-polarised): 3.3 to 3.8 min each on 16 vCPUs (AMD EPYC).", "Of these, the runs added for the analysis of the shells (methods run: r²SCAN) used 61 vCPU-minutes.", "Of these, the runs added for the analysis of the band edges (methods run: r²SCAN) used 53 vCPU-minutes.", "A calculation may also rest on runs that weren't added for it."]}}